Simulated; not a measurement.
{"formula": "K2Ag2TiS4", "space_group": "C222", "property": "spin–orbit splittings at the band edges", "method": {"name": "r²SCAN with spin–orbit coupling", "program": "dft", "known_error": "In our tests on 11 semiconductors with no atom heavier than tellurium, r²SCAN's split-off energies were typically 5% under the measured ones (in Carrier and Wei, arXiv:cond-mat/0403409), while its gaps are usually too narrow, and its spin splittings have had only one test against measurement (Sakano et al., arXiv:1205.3005)."}, "notes": ["The bands, and so the gap, were made self-consistent with spin–orbit coupling, with no atom moved.", "Coordinates of k are in the reciprocal axes of the conventional cell.", "The remaining notes are on the crystal's structure and ground state.", "r²SCAN+rVV10 puts Cu's and Ag's filled d levels too high, so such a compound's gap is typically 0.6 to 1.1 eV too narrow, and can close."], "structure": {"cell": {"a": 5.891, "b": 12.832, "c": 5.855}, "sites": [["K", "4k", 0.25, 0.25, 0.2634], ["Ag", "2a", 0, 0, 0], ["Ag", "2c", 0.5, 0, 0.5], ["Ti", "2b", 0, 0.5, 0], ["S", "8l", 0.2182, 0.39, 0.7818]], "relaxed_in": "r²SCAN+rVV10", "starting_structure": "a guess, made by putting other elements into a structure that a learned potential had relaxed, and scaling its cell"}, "values": {"r²SCAN_gap_without_the_coupling_eV": 1.8, "r²SCAN_gap_with_the_coupling_eV": 1.79, "valence_top_at": "near k = (0.48, 0.02, 0.5)", "conduction_bottom_at": "zone-boundary point k = (0, 1, 0)", "valence_spin_splitting_meV": 12, "conduction_spin_splitting_meV": 0, "conduction_spin_splitting_coefficient_α_eV_Å": "under 0.05"}, "ground_state": {"method": "r²SCAN+rVV10", "program": "dft", "energy_above_hull_meV_per_atom": 0, "magnetic_order": "none"}, "notes_on_the_results": {"notes": ["Without the coupling, neither edge is a threefold level that lies clear of the other bands, so no split-off energy is given.", "Spins at the valence edge: the band's two branches lie 12 meV apart, with their spins along [1 0 0]. The edge is a valley away from the k-points at which time reversal makes them meet, so it has no linear coefficient. Of such points the band comes nearest to the edge at the zone-boundary point k = (0.5, 0.5, 0.5), 6.6 meV lower, near which its branches part by 2αk, with α of 0.08 eV Å roughly across [2 −3 0] and next to nothing along it.", "Spins at the conduction edge: the band's two branches lie within 1 meV of each other. Near the zone-boundary point k = (0, 1, 0) they have no splitting that is linear in k, or one with a coefficient under 0.05 eV Å. The fit gives about 0.048, which is too small to be resolved here."]}, "run_times": {"this_property": ["r²SCAN single point, 2 runs (9 atoms): 13 s (48 k-points) and 23 s (200 k-points) on 4 vCPUs (Intel Xeon).", "r²SCAN single point with band energies, 2 runs (9 atoms, 48 k-points): 13 s (bands at 13 k-points) and 26 s (bands at 59 k-points) on 4 vCPUs (Intel Xeon).", "r²SCAN+SOC single point with band energies (9 atoms, 48 k-points, with a search for the band edges over many further k-points): 41 s on 16 vCPUs (Intel Xeon).", "Together these used 16 vCPU-minutes."]}}